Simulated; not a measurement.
{"formula": "C10H18FNO3", "space_group": "P2_1", "property": "electric field gradients and quadrupole couplings", "method": {"name": "r²SCAN+rVV10", "program": "dft", "known_error": "In our tests on 74 crystals, 83 quadrupole couplings of various elements lay typically 10% from the measured ones, and within 25% four times in five, though small ones can be far off."}, "notes": ["The gradients are for atoms at rest. Vzz is the tensor's principal value of largest size. A coupling is the size of eQVzz/h, for the isotope's tabulated quadrupole moment Q (Stone, IAEA, INDC(NDS)-0833, 2021). A site's number counts its element's sites in the structure's order.", "Our tests had no ²H, and no ¹⁴N in a molecule. Where water or a CH₃, NH₃ or NH₄ group turns, a measured coupling is an average, and can be far smaller.", "The remaining notes are on the crystal's structure and ground state.", "In a crystal of molecules, the gap in r²SCAN+rVV10 was typically 35 to 45% narrower than by G₀W₀ in our tests."], "caution": "Some of these results are doubtful; see the notes after them.", "structure": {"cell": {"a": 7.69, "b": 8.58, "c": 8.249, "beta": 96.82}, "sites": [["C", "2a", 0.0668, 0, 0.2338], ["C", "2a", 0.1188, 0.4335, 0.0171], ["C", "2a", 0.1421, 0.1169, 0.6583], ["C", "2a", 0.2012, 0.5698, 0.1169], ["C", "2a", 0.2123, 0.0965, 0.4953], ["C", "2a", 0.2571, 0.5145, 0.7784], ["C", "2a", 0.2543, 0.2534, 0.4248], ["C", "2a", 0.3487, 0.6481, 0.8739], ["C", "2a", 0.3677, 0.9861, 0.5119], ["C", "2a", 0.3726, 0.6197, 0.0572], ["H", "2a", -0.008, 0.4025, 0.0534], ["H", "2a", 0.0304, 0.1962, 0.6453], ["H", "2a", 0.1019, 0.0047, 0.7033], ["H", "2a", 0.11, 0.6682, 0.1057], ["H", "2a", 0.1386, 0.3282, 0.4146], ["H", "2a", 0.2044, 0.3307, 0.0318], ["H", "2a", 0.2253, 0.5391, 0.2461], ["H", "2a", 0.2443, 0.1648, 0.7475], ["H", "2a", 0.2283, 0.5464, 0.6506], ["H", "2a", 0.2995, 0.2407, 0.3052], ["H", "2a", 0.329, 0.8717, 0.5532], ["H", "2a", 0.3445, 0.4135, 0.7887], ["H", "2a", 0.3575, 0.3087, 0.507], ["H", "2a", 0.3526, 0.8318, 0.1398], ["H", "2a", 0.422, 0.9731, 0.3968], ["H", "2a", 0.468, 0.0334, 0.6037], ["H", "2a", 0.47, 0.5261, 0.0796], ["H", "2a", 0.475, 0.6727, 0.8308], ["O", "2a", 0.0614, 0.0276, 0.3932], ["O", "2a", 0.2015, 0.993, 0.1669], ["O", "2a", 0.4442, 0.7525, 0.1425], ["N", "2a", 0.0956, 0.4747, 0.8447], ["F", "2a", 0.2451, 0.7832, 0.8436]], "relaxed_in": "r²SCAN+rVV10", "starting_structure": "a measured one from the Crystallography Open Database"}, "values": {"sites": {"C1": {"Vzz_1e21_V_per_m2": -2.11, "asymmetry": 0.95}, "C2": {"Vzz_1e21_V_per_m2": 3.1, "asymmetry": 0.45}, "C3": {"Vzz_1e21_V_per_m2": 0.73, "asymmetry": 0.17}, "C4": {"Vzz_1e21_V_per_m2": -0.48, "asymmetry": 0.51}, "C5": {"Vzz_1e21_V_per_m2": 5.05, "asymmetry": 0.05}, "C6": {"Vzz_1e21_V_per_m2": 3.15, "asymmetry": 0.41}, "C7": {"Vzz_1e21_V_per_m2": 0.65, "asymmetry": 0.13}, "C8": {"Vzz_1e21_V_per_m2": 5.69, "asymmetry": 0.05}, "C9": {"Vzz_1e21_V_per_m2": 0.7, "asymmetry": 0.5}, "C10": {"Vzz_1e21_V_per_m2": 3.26, "asymmetry": 0.19}, "H1": {"Vzz_1e21_V_per_m2": 2.69, "asymmetry": 0.06, "isotope": "2H", "quadrupole_coupling_size_MHz": 0.186, "highest_NQR_line_MHz": 0.142}, "H2": {"Vzz_1e21_V_per_m2": 2.81, "asymmetry": 0.03, "isotope": "2H", "quadrupole_coupling_size_MHz": 0.194, "highest_NQR_line_MHz": 0.148}, "H3": {"Vzz_1e21_V_per_m2": 2.82, "asymmetry": 0.04, "isotope": "2H", "quadrupole_coupling_size_MHz": 0.195, "highest_NQR_line_MHz": 0.148}, "H4": {"Vzz_1e21_V_per_m2": 2.71, "asymmetry": 0.02, "isotope": "2H", "quadrupole_coupling_size_MHz": 0.188, "highest_NQR_line_MHz": 0.142}, "H5": {"Vzz_1e21_V_per_m2": 2.77, "asymmetry": 0.04, "isotope": "2H", "quadrupole_coupling_size_MHz": 0.191, "highest_NQR_line_MHz": 0.145}, "H6": {"Vzz_1e21_V_per_m2": 2.62, "asymmetry": 0.06, "isotope": "2H", "quadrupole_coupling_size_MHz": 0.181, "highest_NQR_line_MHz": 0.139}, "H7": {"Vzz_1e21_V_per_m2": 2.77, "asymmetry": 0.02, "isotope": "2H", "quadrupole_coupling_size_MHz": 0.192, "highest_NQR_line_MHz": 0.145}, "H8": {"Vzz_1e21_V_per_m2": 2.77, "asymmetry": 0.02, "isotope": "2H", "quadrupole_coupling_size_MHz": 0.191, "highest_NQR_line_MHz": 0.145}, "H9": {"Vzz_1e21_V_per_m2": 2.77, "asymmetry": 0.06, "isotope": "2H", "quadrupole_coupling_size_MHz": 0.191, "highest_NQR_line_MHz": 0.146}, "H10": {"Vzz_1e21_V_per_m2": 2.83, "asymmetry": 0.02, "isotope": "2H", "quadrupole_coupling_size_MHz": 0.196, "highest_NQR_line_MHz": 0.148}, "H11": {"Vzz_1e21_V_per_m2": 2.8, "asymmetry": 0.04, "isotope": "2H", "quadrupole_coupling_size_MHz": 0.194, "highest_NQR_line_MHz": 0.147}, "H12": {"Vzz_1e21_V_per_m2": 2.53, "asymmetry": 0.07, "isotope": "2H", "quadrupole_coupling_size_MHz": 0.175, "highest_NQR_line_MHz": 0.134}, "H13": {"Vzz_1e21_V_per_m2": 2.82, "asymmetry": 0.02, "isotope": "2H", "quadrupole_coupling_size_MHz": 0.195, "highest_NQR_line_MHz": 0.147}, "H14": {"Vzz_1e21_V_per_m2": 3.53, "asymmetry": 0.17, "isotope": "2H", "quadrupole_coupling_size_MHz": 0.244, "highest_NQR_line_MHz": 0.193}, "H15": {"Vzz_1e21_V_per_m2": 2.85, "asymmetry": 0.03, "isotope": "2H", "quadrupole_coupling_size_MHz": 0.197, "highest_NQR_line_MHz": 0.149}, "H16": {"Vzz_1e21_V_per_m2": 2.78, "asymmetry": 0.03, "isotope": "2H", "quadrupole_coupling_size_MHz": 0.192, "highest_NQR_line_MHz": 0.146}, "H17": {"Vzz_1e21_V_per_m2": 2.57, "asymmetry": 0.05, "isotope": "2H", "quadrupole_coupling_size_MHz": 0.177, "highest_NQR_line_MHz": 0.135}, "H18": {"Vzz_1e21_V_per_m2": 2.65, "asymmetry": 0.07, "isotope": "2H", "quadrupole_coupling_size_MHz": 0.183, "highest_NQR_line_MHz": 0.14}, "O1": {"Vzz_1e21_V_per_m2": 16.6, "asymmetry": 0.52, "isotope": "17O", "quadrupole_coupling_size_MHz": 10.3, "highest_NQR_line_MHz": 2.95}, "O2": {"Vzz_1e21_V_per_m2": -13.4, "asymmetry": 0.63, "isotope": "17O", "quadrupole_coupling_size_MHz": 8.32, "highest_NQR_line_MHz": 2.34}, "O3": {"Vzz_1e21_V_per_m2": -16.5, "asymmetry": 0.96, "isotope": "17O", "quadrupole_coupling_size_MHz": 10.2, "highest_NQR_line_MHz": 2.72}, "N": {"Vzz_1e21_V_per_m2": -9.95, "asymmetry": 0.08, "Vzz_axis": "at 86° to its shortest bond (to C)", "isotope": "14N", "quadrupole_coupling_size_MHz": 4.92, "highest_NQR_line_MHz": 3.79}, "F": {"Vzz_1e21_V_per_m2": 27.4, "asymmetry": 0.01}}}, "ground_state": {"method": "r²SCAN+rVV10", "program": "dft", "energy_above_hull_meV_per_atom": 154, "magnetic_order": "none"}, "notes_on_the_results": {"notes": ["Among the atoms of N, Vzz lies along 2 different directions.", "By Löwdin's projections, N's p orbital along the axis of Vzz holds 1.62 electrons, and the two across it 1.17 each on average. These counts move charge from anions to cations, so they compare only between sites with like neighbours, and to about 0.03 electron. In our tests such counts followed large changes of a gradient, but not always those of about 10%.", "Where the asymmetry is near 1, Vzz's sign and axis say little.", "The remaining notes are on the crystal's structure and ground state.", "Its volume ends 5% smaller than in the measured structure from which it began. The calculation leaves out thermal and zero-point expansion."]}, "run_times": {"this_property": ["r²SCAN+rVV10 single point with electric field gradients (66 atoms, 90 k-points): 26 s on 16 vCPUs (AMD EPYC).", "r²SCAN+rVV10 single point (66 atoms, 90 k-points): 48 s on 16 vCPUs (AMD EPYC).", "Together these used 20 vCPU-minutes."]}}